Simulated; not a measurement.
{"series": "Ions by the loss of NMe2 from TiF₄₋ₙ(NMe2)ₙ, in the gas", "what_changes": "the number of F ligands that NMe2 replaces, n", "about": "These values are gathered from the members' own records, and the series may have further members that aren't given here. A pair of members is compared in the methods that have both. The methods disagree on it if two put it in opposite orders, each by more than any stated margin, and it's otherwise too close to tell if one is within that margin. Signs are counted likewise. A percentage is null where the mean size is within the margin. Agreement between methods doesn't show that they're right.", "quantities": [{"quantity": "the threshold at 0 K of dissociative attachment, with the electron on what is lost, in eV", "methods_and_checks": ["A threshold is the least energy that an electron has to bring for the parts at rest, with no barrier or resonance calculated, and a negative one means that the step gives out energy. Single points in PySCF, in a triple-zeta basis with diffuse functions (quadruple zeta for CCSD(T)), on ωB97X-D3(BJ) structures, with a shared spin–orbit shift and, unless the value is vertical, zero-point energy. A member may never have been made. Each ion has the lowest form that any start reached. Other isomers weren't searched for, and may lie lower. Thresholds of attachment aren't checked against measurements."], "members": [{"member": "e⁻ + TiF3(NMe2) → TiF3 + NMe2⁻", "ωB97M-V": 2.55, "PBE0-D3(BJ)": 2.68, "r²SCAN-D4": 2.87, "B2GP-PLYP-D3(BJ)": 2.84, "CCSD(T)": 2.87}, {"member": "e⁻ + TiF2(NMe2)2 → TiF2(NMe2) + NMe2⁻", "ωB97M-V": 2.54, "PBE0-D3(BJ)": 2.64, "r²SCAN-D4": 2.78, "B2GP-PLYP-D3(BJ)": 2.87}, {"member": "e⁻ + Ti(NMe2)4 → Ti(NMe2)3 + NMe2⁻", "ωB97M-V": 2.79, "PBE0-D3(BJ)": 2.86, "r²SCAN-D4": 2.93, "B2GP-PLYP-D3(BJ)": 3.17}], "agreement": {"margin": 0.05, "all methods": {"on_each_member's_sign": {"agree": 3, "disagree": 0}, "on_each_pair's_order": {"agree": 2, "disagree": 0, "too_close_to_tell": 1}}, "PBE0-D3(BJ) against ωB97M-V": {"on_each_member's_sign": {"agree": 3, "disagree": 0}, "on_each_pair's_order": {"agree": 2, "disagree": 0, "too_close_to_tell": 1}, "mean_difference": 0.1, "mean_absolute_difference_as_percent_of_the_mean_size": 3.8, "mean_absolute_difference_in_changes_between_members_as_percent_of_their_mean_size": 24.0}, "r²SCAN-D4 against ωB97M-V": {"on_each_member's_sign": {"agree": 3, "disagree": 0}, "on_each_pair's_order": {"agree": 2, "disagree": 0, "too_close_to_tell": 1}, "mean_difference": 0.233, "mean_absolute_difference_as_percent_of_the_mean_size": 8.9, "mean_absolute_difference_in_changes_between_members_as_percent_of_their_mean_size": 72.0}, "B2GP-PLYP-D3(BJ) against ωB97M-V": {"on_each_member's_sign": {"agree": 3, "disagree": 0}, "on_each_pair's_order": {"agree": 2, "disagree": 0, "too_close_to_tell": 1}, "mean_difference": 0.333, "mean_absolute_difference_as_percent_of_the_mean_size": 12.7, "mean_absolute_difference_in_changes_between_members_as_percent_of_their_mean_size": 36.0}}}, {"quantity": "the threshold at 0 K of dissociative ionisation, in eV", "methods_and_checks": ["A threshold is the least energy that an electron has to bring for the parts at rest, with no barrier or resonance calculated, and a negative one means that the step gives out energy. Single points in PySCF, in a triple-zeta basis with diffuse functions (quadruple zeta for CCSD(T)), on ωB97X-D3(BJ) structures, with a shared spin–orbit shift and, unless the value is vertical, zero-point energy. A member may never have been made. Each ion has the lowest form that any start reached. Other isomers weren't searched for, and may lie lower. The check that follows covers only the members that are marked as within it. On 16 measured thresholds of dissociative ionisation (of halomethanes, three hydrides and three carbonyls), ωB97M-V is off by a mean of 0.25 eV (2.1%), which passes the limit of 3% that was set beforehand, as do its trends."], "members": [{"member": "e⁻ + TiF3(NMe2) → TiF3⁺ + NMe2 + 2 e⁻", "ωB97M-V": 12.48, "PBE0-D3(BJ)": 12.44, "r²SCAN-D4": 12.32, "B2GP-PLYP-D3(BJ)": 12.66, "CCSD(T)": 12.79}, {"member": "e⁻ + TiF2(NMe2)2 → TiF2(NMe2)⁺ + NMe2 + 2 e⁻", "ωB97M-V": 10.6, "PBE0-D3(BJ)": 10.52, "r²SCAN-D4": 10.45, "B2GP-PLYP-D3(BJ)": 10.66}, {"member": "e⁻ + Ti(NMe2)4 → Ti(NMe2)3⁺ + NMe2 + 2 e⁻", "ωB97M-V": 9.01, "PBE0-D3(BJ)": 8.86, "r²SCAN-D4": 8.73, "B2GP-PLYP-D3(BJ)": 8.93}], "agreement": {"margin": 0.05, "all methods": {"on_each_member's_sign": {"agree": 3, "disagree": 0}, "on_each_pair's_order": {"agree": 3, "disagree": 0}}, "PBE0-D3(BJ) against ωB97M-V": {"on_each_member's_sign": {"agree": 3, "disagree": 0}, "on_each_pair's_order": {"agree": 3, "disagree": 0}, "mean_difference": -0.09, "mean_absolute_difference_as_percent_of_the_mean_size": 0.8, "mean_absolute_difference_in_changes_between_members_as_percent_of_their_mean_size": 3.2}, "r²SCAN-D4 against ωB97M-V": {"on_each_member's_sign": {"agree": 3, "disagree": 0}, "on_each_pair's_order": {"agree": 3, "disagree": 0}, "mean_difference": -0.197, "mean_absolute_difference_as_percent_of_the_mean_size": 1.8, "mean_absolute_difference_in_changes_between_members_as_percent_of_their_mean_size": 3.7}, "B2GP-PLYP-D3(BJ) against ωB97M-V": {"on_each_member's_sign": {"agree": 3, "disagree": 0}, "on_each_pair's_order": {"agree": 3, "disagree": 0}, "mean_difference": 0.0533, "mean_absolute_difference_as_percent_of_the_mean_size": 1.0, "mean_absolute_difference_in_changes_between_members_as_percent_of_their_mean_size": 7.5}}}, {"quantity": "the threshold at 0 K of dissociative attachment, with the electron on what remains, in eV", "methods_and_checks": ["A threshold is the least energy that an electron has to bring for the parts at rest, with no barrier or resonance calculated, and a negative one means that the step gives out energy. Single points in PySCF, in a triple-zeta basis with diffuse functions (quadruple zeta for CCSD(T)), on ωB97X-D3(BJ) structures, with a shared spin–orbit shift and, unless the value is vertical, zero-point energy. A member may never have been made. Each ion has the lowest form that any start reached. Other isomers weren't searched for, and may lie lower. Thresholds of attachment aren't checked against measurements."], "members": [{"member": "e⁻ + TiF3(NMe2) → TiF3⁻ + NMe2", "note": "ωB97M-V is 0.45 eV from CCSD(T) for this value, so the main value is unsure. In the reference determinant of CCSD(T), TiF3⁻ is a mixture of spins (⟨S²⟩ is 0.57, against 0.00 for a pure singlet), which makes CCSD(T) less sure.", "ωB97M-V": 1.95, "PBE0-D3(BJ)": 2.19, "r²SCAN-D4": 2.42, "B2GP-PLYP-D3(BJ)": 2.38, "CCSD(T)": 2.4}, {"member": "e⁻ + TiF2(NMe2)2 → TiF2(NMe2)⁻ + NMe2", "note": "The methods disagree on the spin of TiF2(NMe2)⁻: in CCSD(T) the singlet, at the neutral's structure, is 0.12 eV below the relaxed triplet that is given, in electronic energy. The singlet of TiF2(NMe2)⁻ lies too close to its triplet to be sure of its spin.", "ωB97M-V": 2.5, "PBE0-D3(BJ)": 2.53, "r²SCAN-D4": 2.83, "B2GP-PLYP-D3(BJ)": 2.9}, {"member": "e⁻ + Ti(NMe2)4 → Ti(NMe2)3⁻ + NMe2", "note": "The singlet of Ti(NMe2)3⁻ lies too close to its triplet to be sure of its spin.", "ωB97M-V": 3.22, "PBE0-D3(BJ)": 3.18, "r²SCAN-D4": 3.32, "B2GP-PLYP-D3(BJ)": 3.68}], "agreement": {"margin": 0.05, "all methods": {"on_each_member's_sign": {"agree": 3, "disagree": 0}, "on_each_pair's_order": {"agree": 3, "disagree": 0}}, "PBE0-D3(BJ) against ωB97M-V": {"on_each_member's_sign": {"agree": 3, "disagree": 0}, "on_each_pair's_order": {"agree": 3, "disagree": 0}, "mean_difference": 0.0767, "mean_absolute_difference_as_percent_of_the_mean_size": 4.0, "mean_absolute_difference_in_changes_between_members_as_percent_of_their_mean_size": 22.0}, "r²SCAN-D4 against ωB97M-V": {"on_each_member's_sign": {"agree": 3, "disagree": 0}, "on_each_pair's_order": {"agree": 3, "disagree": 0}, "mean_difference": 0.3, "mean_absolute_difference_as_percent_of_the_mean_size": 11.7, "mean_absolute_difference_in_changes_between_members_as_percent_of_their_mean_size": 29.1}, "B2GP-PLYP-D3(BJ) against ωB97M-V": {"on_each_member's_sign": {"agree": 3, "disagree": 0}, "on_each_pair's_order": {"agree": 3, "disagree": 0}, "mean_difference": 0.43, "mean_absolute_difference_as_percent_of_the_mean_size": 16.8, "mean_absolute_difference_in_changes_between_members_as_percent_of_their_mean_size": 4.7}}}]}